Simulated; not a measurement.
{"material": "NiAl(110) on Mo₂N(101) (anti-anatase structure)", "family": "metal films on ceramics with which they would react", "design": {"metal": "NiAl(110)", "substrate": "Mo2N(101)"}, "interface": "NiAl(110) on Mo₂N(101) (anti-anatase structure)", "metal_structure": "caesium chloride", "model": "A clean film on a clean face, at 0 K. It is strained to a common cell with at least six of its atoms to a layer, and never to a smaller one or a multiple of that, even where the two lattices match, so it usually meets the face at many different sites. The work of adhesion is the work to part them, or twice the metal's surface energy if that is less. The contact angle follows from it by the Young–Dupré equation.", "method": "r²SCAN+rVV10 with PAW at 450 eV, in the DFT code. The learned potential PET-MAD searched for the face's reconstruction and the film's placing, and DFT relaxed the lowest that it found, with the ceramic's lower half held and the film's outer layers rigid. There is no dipole correction. Each material's crystal and surface energy, and an insulator's band edges, were calculated once beforehand, and aren't among this design's timed runs.", "check_against_measurements": {"summary": "This method failed its check. On 45 pairs that would react, changes in the work of adhesion were 1.3 J/m² from those of liquid drops, mostly read at second hand, where 0.45 was allowed and predicting none gives 0.94. Under half of the large changes had the right sign. The drops' works were divided by 0.78, for temperature. A real drop lies on the products of its reaction, while this film lies on the unreacted crystal. The angle was not scored, and the height and any barrier are unchecked.", "properties": {}}, "warnings": ["The film is perfectly ordered, and none of its elements is let gather at a face. Its contact angle is only formal."], "work_of_adhesion_J_per_m2": 3.09, "work_to_part_J_per_m2": 3.09, "work_to_part_before_sides_relax_J_per_m2": 3.68, "work_to_part_by_PET_MAD_J_per_m2": 2.44, "given_back_as_sides_relax_J_per_m2": {"film": 0.3, "ceramic": 0.29}, "contact_angle_degrees": 57, "metal_surface_energy_J_per_m2": 2.0, "ceramic_surface_energy_mean_of_both_faces_J_per_m2": 2.63, "first_layer_above_highest_ceramic_atom_angstrom": 1.63, "first_layer_to_nearest_ceramic_atom": {"Al–Mo": {"least_angstrom": 2.6, "mean_angstrom": 2.76, "film_atoms": 5, "film_atoms_near_the_least": 5, "near_means_within_angstrom": 0.35}, "Al–N": {"least_angstrom": 1.91, "mean_angstrom": 2.46, "film_atoms": 5, "film_atoms_near_the_least": 2, "near_means_within_angstrom": 0.35}, "Ni–Mo": {"least_angstrom": 2.35, "mean_angstrom": 2.59, "film_atoms": 5, "film_atoms_near_the_least": 3, "near_means_within_angstrom": 0.35}, "Ni–N": {"least_angstrom": 1.89, "mean_angstrom": 2.45, "film_atoms": 5, "film_atoms_near_the_least": 3, "near_means_within_angstrom": 0.35}}, "in_the_top_angstrom_of_a_cell_of_the_bare_face": "1 N and 1 Mo", "area_angstrom2": 57.2, "film_principal_strains": [0.047, -0.0541], "angle_as_laid_between_film_shortest_in_plane_bond_and_face_shortest_repeat_degrees": 10.9, "k_mesh": [5, 2, 1], "crystals": ["Mo₂N is indexed in I41/amd, with a = 4.248 Å, c = 7.903 Å, as DFT relaxed it. It started from the Crystallography Open Database's entry 1541975, which PET-MAD relaxed first.", "NiAl is indexed in Pm-3m, with a = 2.857 Å, as DFT relaxed it. It started from the Crystallography Open Database's entry 9008802, which PET-MAD relaxed first."], "structure_relaxed_by_PET_MAD": {"cell_angstrom": [[-3.146, 3.839, 0.0], [-8.599, -7.678, 0.0], [0.0, 0.0, 29.005]], "elements": ["Mo", "Mo", "Mo", "N", "N", "N", "N", "N", "N", "Mo", "Mo", "Mo", "Mo", "Mo", "Mo", "Mo", "Mo", "Mo", "Mo", "Mo", "Mo", "N", "N", "N", "N", "N", "N", "Mo", "Mo", "Mo", "Mo", "Mo", "Mo", "Mo", "Mo", "Mo", "Mo", "Mo", "Mo", "N", "N", "N", "N", "N", "N", "Mo", "Mo", "Mo", "Mo", "Mo", "Mo", "Mo", "Mo", "Mo", "Al", "Al", "Al", "Al", "Al", "Ni", "Ni", "Ni", "Ni", "Ni", "Al", "Al", "Al", "Al", "Al", "Ni", "Ni", "Ni", "Ni", "Ni", "Al", "Al", "Al", "Al", "Al", "Ni", "Ni", "Ni", "Ni", "Ni", "Al", "Al", "Al", "Al", "Al", "Ni", "Ni", "Ni", "Ni", "Ni"], "positions_angstrom": [[-7.178, -3.659, 5.693], [-0.397, 0.18, 5.693], [-5.361, 0.18, 5.693], [-6.268, -1.743, 5.5], [-8.086, -5.582, 5.5], [-4.451, 2.096, 5.5], [-8.862, -2.866, 6.407], [-2.081, 0.973, 6.407], [-3.898, -2.866, 6.407], [-7.908, -0.969, 6.519], [-9.726, -4.809, 6.519], [-2.945, -0.969, 6.519], [-7.304, -5.95, 7.386], [-3.668, 1.728, 7.386], [-5.486, -2.111, 7.386], [-7.795, -3.372, 8.244], [-1.014, 0.467, 8.244], [-5.978, 0.467, 8.244], [-5.272, -4.564, 9.161], [-10.236, -4.564, 9.161], [-3.454, -0.724, 9.161], [-9.44, -2.593, 9.241], [-2.659, 1.246, 9.241], [-4.477, -2.593, 9.241], [-6.956, -3.756, 10.17], [-0.175, 0.083, 10.17], [-5.139, 0.083, 10.17], [-6.135, -1.795, 10.222], [-7.953, -5.634, 10.222], [-4.318, 2.044, 10.222], [-8.662, -2.975, 11.184], [-1.866, 0.89, 11.169], [-3.69, -2.942, 11.146], [-5.91, -4.257, 12.023], [-10.893, -4.255, 12.044], [-4.12, -0.408, 12.034], [-6.717, -1.527, 12.847], [-8.53, -5.357, 12.873], [-1.787, -1.481, 12.905], [-7.588, -3.475, 12.945], [-0.84, 0.393, 12.971], [-5.821, 0.412, 12.9], [-8.779, -1.487, 15.76], [-2.538, 2.201, 15.796], [-4.541, -1.651, 15.646], [-9.189, -2.707, 13.982], [-2.454, 1.153, 13.986], [-4.324, -2.668, 13.881], [-6.732, -3.971, 14.803], [-11.678, -3.826, 14.77], [-4.981, 0.081, 14.703], [-6.829, -1.515, 15.467], [-9.159, -5.076, 15.397], [-2.562, -1.205, 15.427], [-9.643, 0.887, 17.578], [-9.862, -2.643, 16.83], [-12.502, -2.967, 17.447], [-12.286, -6.558, 17.101], [-6.603, 0.789, 17.277], [-4.913, -0.992, 17.422], [-8.166, -1.041, 17.634], [-11.286, -0.776, 17.607], [-10.77, -4.717, 17.553], [-13.967, -4.786, 17.763], [-6.543, -1.021, 19.463], [-9.642, -0.984, 19.509], [-9.432, -4.834, 19.547], [-12.351, -4.839, 19.499], [-15.424, -4.837, 19.543], [-8.1, 0.868, 19.436], [-8.053, -2.875, 19.527], [-10.961, -2.916, 19.438], [-13.994, -2.91, 19.472], [-13.781, -6.762, 19.441], [-9.668, 0.91, 21.484], [-9.5, -2.93, 21.484], [-12.478, -2.93, 21.484], [-12.31, -6.769, 21.484], [-6.69, 0.91, 21.484], [-5.117, -1.01, 21.484], [-8.095, -1.01, 21.484], [-11.073, -1.01, 21.484], [-10.905, -4.849, 21.484], [-13.883, -4.849, 21.484], [-6.606, -1.01, 23.505], [-9.584, -1.01, 23.505], [-9.416, -4.849, 23.505], [-12.394, -4.849, 23.505], [-15.372, -4.849, 23.505], [-8.179, 0.91, 23.505], [-8.011, -2.93, 23.505], [-10.989, -2.93, 23.505], [-13.967, -2.93, 23.505], [-13.799, -6.769, 23.505]]}, "structure_relaxed_by_DFT": {"cell_angstrom": [[-3.146, 3.839, 0.0], [-8.599, -7.678, 0.0], [0.0, 0.0, 29.005]], "elements": ["Mo", "Mo", "Mo", "N", "N", "N", "N", "N", "N", "Mo", "Mo", "Mo", "Mo", "Mo", "Mo", "Mo", "Mo", "Mo", "Mo", "Mo", "Mo", "N", "N", "N", "N", "N", "N", "Mo", "Mo", "Mo", "Mo", "Mo", "Mo", "Mo", "Mo", "Mo", "Mo", "Mo", "Mo", "N", "N", "N", "N", "N", "N", "Mo", "Mo", "Mo", "Mo", "Mo", "Mo", "Mo", "Mo", "Mo", "Al", "Al", "Al", "Al", "Al", "Ni", "Ni", "Ni", "Ni", "Ni", "Al", "Al", "Al", "Al", "Al", "Ni", "Ni", "Ni", "Ni", "Ni", "Al", "Al", "Al", "Al", "Al", "Ni", "Ni", "Ni", "Ni", "Ni", "Al", "Al", "Al", "Al", "Al", "Ni", "Ni", "Ni", "Ni", "Ni"], "positions_angstrom": [[-7.178, -3.659, 5.693], [-0.397, 0.18, 5.693], [-5.361, 0.18, 5.693], [-6.268, -1.743, 5.5], [-8.086, -5.582, 5.5], [-4.451, 2.096, 5.5], [-8.862, -2.866, 6.407], [-2.081, 0.973, 6.407], [-3.898, -2.866, 6.407], [-7.908, -0.969, 6.519], [-9.726, -4.809, 6.519], [-2.945, -0.969, 6.519], [-7.304, -5.95, 7.386], [-3.668, 1.728, 7.386], [-5.486, -2.111, 7.386], [-7.795, -3.372, 8.244], [-1.014, 0.467, 8.244], [-5.978, 0.467, 8.244], [-5.272, -4.564, 9.161], [-10.236, -4.564, 9.161], [-3.454, -0.724, 9.161], [-9.44, -2.593, 9.241], [-2.659, 1.246, 9.241], [-4.477, -2.593, 9.241], [-6.956, -3.756, 10.17], [-0.175, 0.083, 10.17], [-5.139, 0.083, 10.17], [-6.135, -1.795, 10.222], [-7.953, -5.634, 10.222], [-4.318, 2.044, 10.222], [-8.65, -2.972, 11.174], [-1.846, 0.889, 11.165], [-3.669, -2.93, 11.123], [-5.92, -4.25, 12.001], [-10.888, -4.242, 12.021], [-4.123, -0.398, 12.018], [-6.793, -1.463, 12.819], [-8.539, -5.375, 12.872], [-1.804, -1.49, 12.876], [-7.603, -3.499, 12.938], [-0.847, 0.361, 12.986], [-5.853, 0.407, 12.9], [-8.8, -1.57, 15.782], [-2.471, 2.178, 15.788], [-4.65, -1.628, 15.607], [-9.138, -2.759, 14.022], [-2.465, 1.108, 13.988], [-4.394, -2.676, 13.862], [-6.609, -3.996, 14.754], [-11.651, -3.854, 14.785], [-5.036, 0.165, 14.724], [-6.825, -1.523, 15.42], [-9.117, -5.141, 15.411], [-2.674, -1.197, 15.44], [-9.642, 0.884, 17.56], [-9.771, -2.749, 16.937], [-12.456, -3.027, 17.449], [-12.29, -6.559, 17.055], [-6.544, 0.751, 17.319], [-4.875, -1.051, 17.395], [-8.172, -1.032, 17.591], [-11.232, -0.848, 17.598], [-10.734, -4.794, 17.556], [-13.972, -4.794, 17.735], [-6.515, -1.052, 19.434], [-9.618, -0.998, 19.491], [-9.406, -4.87, 19.525], [-12.325, -4.869, 19.463], [-15.422, -4.85, 19.519], [-8.063, 0.829, 19.414], [-8.053, -2.896, 19.487], [-10.932, -2.942, 19.419], [-13.967, -2.949, 19.471], [-13.78, -6.766, 19.443], [-9.649, 0.891, 21.457], [-9.481, -2.949, 21.457], [-12.46, -2.949, 21.457], [-12.292, -6.788, 21.457], [-6.671, 0.891, 21.457], [-5.098, -1.029, 21.457], [-8.076, -1.029, 21.457], [-11.054, -1.029, 21.457], [-10.886, -4.868, 21.457], [-13.865, -4.868, 21.457], [-6.587, -1.029, 23.478], [-9.565, -1.029, 23.478], [-9.397, -4.868, 23.478], [-12.376, -4.868, 23.478], [-15.354, -4.868, 23.478], [-8.16, 0.891, 23.478], [-7.992, -2.949, 23.478], [-10.97, -2.949, 23.478], [-13.949, -2.949, 23.478], [-13.781, -6.788, 23.478]]}, "notes_on_the_results": {"warnings": ["By PET-MAD's energies of known phases, these two would react, by 0.19 eV an atom. This is their contact before any new phase has grown."]}, "run_times": ["search of a film's placings with PET-MAD (94 atoms): 87 s on 16 vCPUs (AMD EPYC).", "r²SCAN+rVV10 relaxation of a slab, 5 runs (40 to 94 atoms): 55 to 403 s each on 16 vCPUs (Intel Xeon)."]}